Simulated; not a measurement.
{"property": "binding energies and charge levels of a defect pair", "host": "wurtzite GaN", "formula": "GaN", "space_group": "P6_3mc", "defect": "Al on a site of Ga next to an interstitial N", "symbol": "Al_Ga–N_i", "method": "The defects' values and the gaps are calculated by DFT, and not measured. The main ones are the hybrid HSE06's, with r²SCAN's beside them where those were obtained. The program is the DFT code, a plane-wave PAW code, at 420 eV, with one mean-value k-point in each supercell. In every functional the cell is held at r²SCAN's lattice, and the host's sites and the distances between them are r²SCAN's. At each charge r²SCAN relaxed many starts in the small cell (sites, bonds made or broken, spins and random moves), and the best of those in the main cell. HSE06 then relaxed the best few at the charges that might be stable, with further starts where a carrier might settle on one atom. Charged cells have Kumagai and Oba's correction (Phys. Rev. B 89, 195205), by our own code, with the static permittivity. Band edges are the perfect crystal's in the same functional, a hybrid's from a coarse mesh plus r²SCAN's change to a fine one, and they aren't shifted to the measured gap. As a check of the size, r²SCAN's lowest structures were relaxed again in the large cell. There is no spin–orbit coupling, dispersion term or vibrational energy. Each run's spin is collinear and fixed. Open shells with no net spin were tried only on dangling bonds in a covalent crystal, or where some moments had turned over by themselves. Holes on separate anions were mostly tried only with parallel spins, so their net spin is undecided.", "known_error": "Against 60 measured levels of pairs, most of them in Si and none a deep one in an oxide, this method's HSE06 missed by 0.09 eV on average and by at most 0.42, so close levels or spins may be in the wrong order, and 14 of the 60 came out metastable or at or beyond a band's edge. Against 18 measured binding energies HSE06 missed by 0.21 eV on average and by at most 0.74, nearly always binding too strongly. Other functionals' values weren't checked against measurements. Levels in wide-gap oxides and nitrides are probably less sure, since they move with the share of exact exchange. The large cell moved about 95% of r²SCAN's levels and bindings by 0.09 eV or less, though it tends to move a layered host's further. Searching 61 defects again, with three times the random moves, found a lower state in HSE06 for 5 of them, by 0.2 to 0.5 eV, and at 7 of 183 stable charges.", "definitions": "The two parts are nearest neighbours of their kinds of site, and an interstitial lies beside its partner or on an atom beside it. A binding energy is the separate parts' energy less the pair's, so it's positive where they attract. At a fixed charge the parts share it in the cheapest way that their counted states allow, which may leave a hole (h⁺) or an electron (e⁻) to the crystal. At a given Fermi level each has its own stable charge, and electrons come and go at that level. A neutral defect is the lowest of its neutral state and its charged ones with their carriers given to the crystal, at the band's edge or self-trapped. Each charge has the lowest sites, shape and spin that were found for it, so a level may join states on unlike sites. Levels are thermodynamic. Stable charges, structures and unlabelled values are HSE06's. A level at or just beyond an edge is of a localised state, and may lie inside the real gap, above all where HSE06's is too narrow. Another functional's values are for the same charges, from its own valence band, and may lie outside its own gap. They're left out where no such state was obtained in it, or its lowest isn't counted. A state isn't counted if a carrier has over 30% of its weight spread on the far half of the atoms, so shallow, hydrogen-like levels are missing, and such a donor or acceptor shows as charged across the gap. Nor is one in which the host breaks down at an extreme charge, by joining its anions with more holes than the parts bring or by further atoms leaving their sites, though most that have a milder charge's shape do count, as do most pairs with v_O at +2. Such states weren't searched in full. A state's energy is its cell's less the perfect cell's, with its electrons exchanged at the valence band's top and no reservoir for its atoms. Its nearest atoms are in Å from its middle. An atom's moment is the spin in its share of the cell, which can be a neighbour's dangling bond's. A small v is a vacancy.", "notes_with_values_in_HSE06_unless_they_name_another_method": [], "band_gap_eV": {"HSE06": 3.2, "r2SCAN": 2.35}, "binding_energies": {"at_fixed_charge": [{"reaction": "Al_Ga(0) + N_i(+3) → Al_Ga–N_i(+3)", "binding_eV": {"HSE06": 0.18, "r2SCAN": 0.18, "r2SCAN_in_the_large_cell": 0.16}}, {"reaction": "Al_Ga(0) + N_i(+2) → Al_Ga–N_i(+2)", "binding_eV": {"HSE06": 0.08, "r2SCAN": -0.01, "r2SCAN_in_the_large_cell": -0.02}}, {"reaction": "Al_Ga(0) + N_i(+1) → Al_Ga–N_i(+1)", "binding_eV": {"HSE06": 0.08, "r2SCAN": 0.07, "r2SCAN_in_the_large_cell": 0.06}}, {"reaction": "Al_Ga(0) + N_i(0) → Al_Ga–N_i(0)", "binding_eV": {"HSE06": 0.15, "r2SCAN": 0.15, "r2SCAN_in_the_large_cell": 0.14}}, {"reaction": "Al_Ga(0) + N_i(-1) → Al_Ga–N_i(-1)", "binding_eV": {"HSE06": 0.33, "r2SCAN": 0.33, "r2SCAN_in_the_large_cell": 0.34}}], "by_fermi_level_in_HSE06": [{"fermi_level": "the valence band's top", "reaction": "Al_Ga(0) + N_i(+3) → Al_Ga–N_i(+3)", "binding_eV": {"HSE06": 0.18}}, {"fermi_level": "mid-gap", "reaction": "Al_Ga(0) + N_i(+1) → Al_Ga–N_i(+1)", "binding_eV": {"HSE06": 0.08}}, {"fermi_level": "the conduction band's bottom", "reaction": "Al_Ga(0) + N_i(-1) → Al_Ga–N_i(-1)", "binding_eV": {"HSE06": 0.33}}], "between_neutral_defects_in_HSE06": {"binding_eV": {"HSE06": 0.15}, "with_their_carriers_in_the_crystal": []}}, "stable_charges_in_HSE06": [3, 2, 1, 0, -1], "charge_transition_levels": [{"transition": "(+3/+2)", "above_valence_band_eV": {"HSE06": 0.12, "r2SCAN": -0.34, "r2SCAN_in_the_large_cell": -0.33}, "below_conduction_band_in_HSE06_eV": 3.08}, {"transition": "(+2/+1)", "above_valence_band_eV": {"HSE06": 0.33, "r2SCAN": -0.25, "r2SCAN_in_the_large_cell": -0.25}, "below_conduction_band_in_HSE06_eV": 2.87}, {"transition": "(+1/0)", "above_valence_band_eV": {"HSE06": 1.92, "r2SCAN": 1.39, "r2SCAN_in_the_large_cell": 1.4}, "below_conduction_band_in_HSE06_eV": 1.28}, {"transition": "(0/-1)", "above_valence_band_eV": {"HSE06": 2.43, "r2SCAN": 1.87, "r2SCAN_in_the_large_cell": 1.86}, "below_conduction_band_in_HSE06_eV": 0.77}], "parts_alone": {"Al_Ga": {"stable_charges_in_HSE06": [0], "charge_transition_levels": []}, "N_i": {"stable_charges_in_HSE06": [3, 2, 1, 0, -1], "charge_transition_levels": [{"transition": "(+3/+2)", "above_valence_band_eV": {"HSE06": 0.02, "r2SCAN": -0.53, "r2SCAN_in_the_large_cell": -0.51}, "below_conduction_band_in_HSE06_eV": 3.18}, {"transition": "(+2/+1)", "above_valence_band_eV": {"HSE06": 0.33, "r2SCAN": -0.17, "r2SCAN_in_the_large_cell": -0.16}, "below_conduction_band_in_HSE06_eV": 2.86}, {"transition": "(+1/0)", "above_valence_band_eV": {"HSE06": 1.99, "r2SCAN": 1.48, "r2SCAN_in_the_large_cell": 1.48}, "below_conduction_band_in_HSE06_eV": 1.2}, {"transition": "(0/-1)", "above_valence_band_eV": {"HSE06": 2.6, "r2SCAN": 2.05, "r2SCAN_in_the_large_cell": 2.05}, "below_conduction_band_in_HSE06_eV": 0.6}]}}, "states": [{"method": "HSE06", "charge": 3, "stable_for_fermi_levels_eV": [0.0, 0.12], "net_spin_μB": 0, "structure": "One Al lies 0.89 Å from a 4-fold site of Ga, with 5 N at 1.86 to 2.17 Å and 3 Ga at 2.67 Å. One N lies 0.86 Å from a 4-fold site of N, with 1 N at 1.10 Å and 1 Al at 1.98 Å. Those two atoms are 1.98 Å apart.", "energy_eV": {"HSE06": 2862.15}, "of_which_Kumagai_Oba_correction_eV": 1.458, "nearest_atoms": ["Al 0.00 0.00 -0.99", "N 0.00 0.00 0.99", "N 0.00 -0.01 2.09", "N 0.00 1.85 -0.82", "N -1.60 -0.93 -0.82", "N 1.60 -0.93 -0.82", "N 0.00 0.00 -3.16", "Ga -1.70 -0.98 -2.80", "Ga 1.70 -0.98 -2.79", "Ga 0.00 1.97 -2.79"], "next_state_found": {"method": "HSE06", "higher_by_eV": {"HSE06": 0.16}, "net_spin_μB": 0, "structure": "One Al lies 0.51 Å from a 4-fold site of Ga, with 4 N at 1.83 to 1.98 Å. One N lies 0.65 Å from a 4-fold site of N, with 1 N at 1.10 Å. Those two atoms are 3.08 Å apart. Of the host's other atoms, these have drawn apart: Ga–N from 1.95 to 2.84 Å, Ga–N from 1.95 to 2.75 Å and Ga–N from 1.95 to 2.75 Å."}}, {"method": "HSE06", "charge": 2, "stable_for_fermi_levels_eV": [0.12, 0.33], "net_spin_μB": 1, "structure": "One Al lies 0.64 Å from a 4-fold site of Ga, with 4 N at 1.84 to 1.91 Å. One N lies 0.74 Å from a 4-fold site of N, with 1 N at 1.16 Å and 1 Al at 1.91 Å. Those two atoms are 1.91 Å apart. Of the host's other atoms, these have drawn apart: Ga–N from 1.95 to 2.61 Å. Its largest moments, in μB, are 0.53 on N and 0.27 on N.", "energy_eV": {"HSE06": 2862.27}, "of_which_Kumagai_Oba_correction_eV": 0.665, "nearest_atoms": ["N -0.10 0.06 0.95", "Al 0.10 -0.06 -0.95", "N 0.10 -0.44 1.98", "N 0.10 1.78 -1.07", "N 1.68 -1.03 -1.01", "N -1.48 -1.03 -1.02", "N 0.10 -0.11 -3.47", "Ga 0.09 2.13 2.42", "Ga -1.80 -1.22 2.47"], "next_state_found": {"method": "HSE06", "higher_by_eV": {"HSE06": 0.09}, "net_spin_μB": 1, "structure": "One Al lies 0.38 Å from a 4-fold site of Ga, with 4 N at 1.84 to 1.97 Å. One N lies 0.60 Å from a 4-fold site of N, with 1 N at 1.18 Å, 1 Al at 1.97 Å and 1 Ga at 2.07 Å. Those two atoms are 1.97 Å apart. Of the host's other atoms, these have drawn apart: Ga–N from 1.95 to 2.74 Å. Its largest moments, in μB, are 0.59 on N and 0.24 on N."}}, {"method": "HSE06", "charge": 1, "stable_for_fermi_levels_eV": [0.33, 1.92], "net_spin_μB": 2, "structure": "One Al lies 0.35 Å from a 4-fold site of Ga, with 4 N at 1.85 to 1.91 Å. One N lies 0.65 Å from a 4-fold site of N, with 1 N at 1.26 Å, 1 Al at 1.91 Å and 1 Ga at 1.98 Å. Those two atoms are 1.91 Å apart. Of the host's other atoms, these have drawn apart: Ga–N from 1.95 to 2.68 Å. Its largest moments, in μB, are 0.81 on N and 0.81 on N.", "energy_eV": {"HSE06": 2862.602}, "of_which_Kumagai_Oba_correction_eV": 0.176, "nearest_atoms": ["Al -0.17 0.10 -0.93", "N 0.17 -0.10 0.93", "N -0.70 0.40 1.68", "N 1.39 -0.81 -1.33", "N -1.80 -0.76 -1.25", "N -0.24 1.94 -1.24", "Ga 1.60 -0.92 2.02", "Ga -0.30 2.27 2.13", "Ga -2.12 -0.87 2.13"], "next_state_found": {"method": "HSE06", "higher_by_eV": {"HSE06": 0.05}, "net_spin_μB": 2, "structure": "One Al lies 0.31 Å from a 4-fold site of Ga, with 4 N at 1.85 to 1.89 Å. One N lies 0.65 Å from a 4-fold site of N, with 1 N at 1.26 Å, 1 Al at 1.89 Å and 1 Ga at 1.97 Å. Those two atoms are 1.89 Å apart. Of the host's other atoms, these have drawn apart: Ga–N from 1.95 to 2.67 Å. Its largest moments, in μB, are 0.83 on N and 0.79 on N."}}, {"method": "HSE06", "charge": 0, "stable_for_fermi_levels_eV": [1.92, 2.43], "net_spin_μB": 1, "structure": "One Al lies on a 4-fold site of Ga, with 5 N at 1.84 to 2.15 Å. One N lies 0.74 Å from a 4-fold site of N, with 1 N at 1.35 Å, 1 Al at 1.84 Å and 1 Ga at 1.86 Å. Those two atoms are 1.84 Å apart. Of the host's other atoms, these have drawn apart: Ga–N from 1.95 to 2.91 Å. Its largest moments, in μB, are 0.56 on N and 0.26 on N.", "energy_eV": {"HSE06": 2864.52}, "of_which_Kumagai_Oba_correction_eV": 0, "nearest_atoms": ["Al -0.29 0.07 -0.87", "N 0.29 -0.07 0.87", "N -0.96 0.35 1.15", "Ga 1.49 -1.01 1.93", "N -0.34 1.87 -1.39", "N -1.88 -0.86 -1.37", "N 1.26 -0.90 -1.46", "Ga -0.44 2.07 1.91", "N 2.97 0.02 1.23"], "next_state_found": {"method": "HSE06", "higher_by_eV": {"HSE06": 0.03}, "net_spin_μB": 1, "structure": "One Al lies on a 4-fold site of Ga, with 5 N at 1.85 to 2.02 Å. One N lies 0.84 Å from a 4-fold site of N, with 1 N at 1.36 Å, 1 Ga at 1.83 Å and 1 Al at 1.85 Å. Those two atoms are 1.85 Å apart. Of the host's other atoms, these have drawn apart: Ga–N from 1.95 to 2.91 Å. Its largest moments, in μB, are 0.63 on N and 0.18 on N."}}, {"method": "HSE06", "charge": -1, "stable_for_fermi_levels_eV": [2.43, 3.2], "net_spin_μB": 0, "structure": "One Al lies on a 4-fold site of Ga, with 5 N at 1.85 to 1.97 Å. One N lies 0.98 Å from a 4-fold site of N, with 1 N at 1.47 Å, 2 Ga at 1.80 to 2.12 Å and 1 Al at 1.85 Å. Those two atoms are 1.85 Å apart. Of the host's other atoms, these have drawn apart: N–Ga from 1.95 to 2.89 Å.", "energy_eV": {"HSE06": 2866.946}, "of_which_Kumagai_Oba_correction_eV": 0.161, "nearest_atoms": ["Al 0.90 0.21 -0.07", "N -0.90 -0.21 0.07", "N -0.30 -1.06 -0.96", "Ga -2.59 0.40 0.03", "N 0.89 2.01 -0.75", "N 1.00 0.24 1.85", "N 2.50 -0.67 -0.71", "Ga -0.75 -0.64 2.14", "Ga -0.65 -2.72 -0.15", "N -2.49 0.33 1.98"], "next_state_found": {"method": "HSE06", "higher_by_eV": {"HSE06": 0.07}, "net_spin_μB": 0, "structure": "One Al lies on a 4-fold site of Ga, with 5 N at 1.89 to 1.94 Å. One N lies 0.82 Å from a 4-fold site of N, with 1 N at 1.51 Å, 2 Ga at 1.83 to 2.00 Å and 1 Al at 1.89 Å. Those two atoms are 1.89 Å apart. Of the host's other atoms, these have drawn apart: Ga–N from 1.95 to 2.96 Å."}}], "search": {"charges_tried": [-3, -2, -1, 0, 1, 2, 3, 4, 5], "r2SCAN_relaxations_in_the_small_cell": 562, "r2SCAN_relaxations_in_the_main_cell": 75, "HSE06_relaxations": 21}, "host_crystal": {"lattice": "relaxed in r²SCAN", "primitive_cell_Å": ["3.1830 0.0000 0.0000", "-1.5915 2.7566 0.0000", "0.0000 0.0000 5.1833"], "atoms_Å": ["Ga 0.0000 1.8377 0.0001", "Ga 1.5915 0.9189 2.5917", "N 0.0000 1.8377 1.9530", "N 1.5915 0.9189 4.5447"], "static_permittivity_in_r2SCAN_xx_yy_zz": [9.6, 9.6, 10.6], "supercells": {"small": {"atoms": 72, "nearest_image_Å": 9.9}, "main": {"atoms": 156, "nearest_image_Å": 12.6, "matrix": [[3, -1, 1], [-2, -3, 2], [1, -2, -2]], "k_point": [0.23, 0.27, 0.25]}, "large": {"atoms": 312, "nearest_image_Å": 16.4}}}, "run_times": ["search of many r²SCAN relaxations, four at a time, in the small cell, 13 runs (72 to 73 atoms): 739 to 1,670 s each on 16 vCPUs (AMD EPYC).", "r²SCAN relaxation, in the main cell, 76 runs: 49 to 537 s each on 8 vCPUs (AMD EPYC, Intel Xeon).", "HSE06 band edges, in the primitive cell (4 atoms): 11 s on 32 vCPUs (AMD EPYC).", "r²SCAN band edges, in the primitive cell, 2 runs (4 atoms): 6 to 9 s each on 32 vCPUs (AMD EPYC).", "HSE06 relaxation, in the main cell, 22 runs: 6 to 33 s each on one H100.", "r²SCAN relaxation, in the large cell: 58 s on 32 vCPUs (AMD EPYC).", "r²SCAN relaxation, in the large cell, 5 runs: 6 to 11 s each on one H100."]}